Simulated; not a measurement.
{"formula": "Ag2Mg(CO3)2", "space_group": "C2/m", "property": "band gap under pressure", "method": {"name": "r²SCAN, from cells of slightly less and more volume with the shape and atoms relaxed, at 0 K", "program": "dft", "known_error": "In our tests of r²SCAN on nine mostly stiff crystals without moments, the gap's dE/d ln V was on average 1.0 eV from the measured one and its dE/dP 7 meV per GPa, though a soft crystal's error per GPa can be many times that."}, "notes": ["The remaining notes are on the crystal's structure and ground state.", "r²SCAN puts Cu's and Ag's filled d levels too high, so such a compound's gap is typically 0.8 to 1.5 eV too narrow, and can close."], "caution": "Some of these results are doubtful; see the notes after them.", "structure": {"cell": {"a": 8.73, "b": 5.053, "c": 6.443, "beta": 120.96}, "sites": [["Ag", "4i", 0.1917, 0, 0.6352], ["Mg", "2a", 0, 0, 0], ["C", "4i", 0.4299, 0, 0.2218], ["O", "4i", 0.2756, 0, 0.1957], ["O", "8j", 0.0125, 0.2806, 0.2412]], "relaxed_in": "r²SCAN", "starting_structure": "a calculated one from the Alexandria database"}, "values": {"gap_slope_with_pressure_meV_per_GPa": 20.9, "gap_slope_with_log_volume_eV": -1.6, "least_direct_gap_slope_with_log_volume_eV": -4.97, "hydrostatic_bulk_modulus_GPa": 76.5}, "ground_state": {"method": "r²SCAN", "program": "dft", "energy_above_hull_meV_per_atom": 50, "band_gap_eV": 1.76, "magnetic_order": "none"}, "notes_on_the_results": {"notes": ["With 2% less and more volume (steps of 0.02 in ln V), and the shape and atoms relaxed, the pressure changes by +1.60 and −1.46 GPa, which is a bulk modulus of 76.5 GPa. Each 1% of volume changes a by 0.22%, b by 0.09% and c by 0.80%, and the angles too.", "The r²SCAN gap changes by +30 meV when squeezed and by −34 meV when stretched, so dE/d ln V is −1.60 eV and dE/dP is 20.9 meV per GPa.", "The least direct gap changes by +97 meV when squeezed and by −102 meV when stretched, so its dE/d ln V is −4.97 eV and its dE/dP is 65.0 meV per GPa.", "A small strain leads to a lower energy, so the structure may be unstable, and these results are for it with its symmetry kept."]}, "run_times": {"this_property": ["r²SCAN relaxation in a fixed cell, 9 runs (11 atoms, 300 k-points): from 6 s (1 step) to 17 s (6 steps) on 16 vCPUs (AMD EPYC), summing to 90 s.", "r²SCAN single point with band energies, 3 runs (11 atoms, 72 k-points, bands at 70 k-points): 11 to 12 s each on 4 vCPUs (AMD EPYC), summing to 35 s.", "Together these used 26 vCPU-minutes."]}}